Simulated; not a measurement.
{"formula": "LaNi4Au", "space_group": "F-43m", "property": "Mössbauer parameters", "of": {"nucleus": "197Au"}, "method": {"name": "r²SCAN", "program": "dft", "known_error": "In our tests on ten salts, and no alloy, its splittings missed the measured ones by 0.4 mm/s on average, and by as much where they were small."}, "notes": ["The parameters are for atoms at rest. They are calculated with harder PAW data than usual. Velocities are for the γ ray of 77.3 keV.", "The hyperfine field rests on the calculated magnetic order, leaves out its orbital and dipolar parts, which can be as large, and isn't given as a value. It has hardly been tested at this nucleus, and may be several times off.", "The line was fitted to shifts from −1.47 to +2.45 mm/s, so one outside that range may be further off.", "The values leave out spin–orbit coupling."], "caution": "The crystal's structure or ground state is in some doubt; see the notes after the results.", "values": {"sites": {"Au": {"isomer_shift_mm_per_s": null, "quadrupole_splitting_mm_per_s": 0, "contact_hyperfine_field_T": null}}}, "structure": {"cell": {"a": 7.088}, "sites": [["La", "4a", 0, 0, 0], ["Ni", "16e", 0.6236, 0.6236, 0.6236], ["Au", "4c", 0.25, 0.25, 0.25]], "relaxed_in": "r²SCAN", "starting_structure": "a calculated one from the Alexandria database"}, "ground_state": {"method": "r²SCAN", "program": "dft", "energy_above_hull_meV_per_atom": 114, "magnetic_order": "ferromagnetic"}, "notes_on_the_results": {"notes": ["At Au the isomer shift comes out as +3.47 mm/s.", "At Au the calculation gives a contact hyperfine field of +68.1 T, counted as positive along the crystal's net spin moment.", "By Löwdin's projections, Au's d orbitals hold 9.64 electrons. These counts move charge from anions to cations, so they compare only between sites with like neighbours, and to about 0.03 electron.", "The isomer shift is against a source in Pt, from the density at the nucleus by a straight line that is fitted to the measured shifts of 12 sites. It misses those by nearly a fifth of their range, so the shift isn't given as a value.", "The remaining notes are on the crystal's structure and ground state.", "Another structure of this formula, one built by analogy with a form of LaNi₄Cu, in space group P-6m2, lies 37 meV per atom below the crystal.", "DFT often gives a metal weak moments that the real one lacks, so this one's may not be real."]}, "run_times": {"this_property": ["r²SCAN single point with electric field gradients, 2 runs (6 atoms, spin-polarised, 800 eV cutoff): 3.0 min (13×13×13 k-mesh) and 4.2 min (16×16×16 k-mesh) on 4 vCPUs (Intel Xeon).", "r²SCAN single point (6 atoms, 1,024 k-points, spin-polarised): 47 s on 4 vCPUs (Intel Xeon).", "Together these used 32 vCPU-minutes."]}}